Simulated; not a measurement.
{"formula": "Zn2Sn3O8", "space_group": "P6_3mc", "property": "dielectric response", "method": {"name": "r²SCAN perturbation theory, at 0 K", "program": "dft", "known_error": "In our tests against measurements, in r²SCAN, electronic permittivities of main-group and closed-shell compounds were typically 4% too high (65 crystals), and static ones under 20 were 4% off (85, mostly measured at room temperature)."}, "notes": ["The indices and the reflectance, at normal incidence, hold well below the gap and above the vibrations, and the polarisability is by Clausius and Mossotti's relation. A single permittivity is a mean over directions, and the single index and the reflectance follow from the mean electronic permittivity. The principal indices are listed lowest first, and the birefringence is their spread.", "Tensors have x along a and y in the plane of a and b, and a Born tensor is that of the atom at its site's listed position, with a row for each direction of the field. An element's sites are numbered in the structure's order.", "The listed frequencies are harmonic, at Γ and transverse, with each degenerate set given once. Stability away from Γ wasn't calculated.", "The static permittivity is for a cell that keeps its shape, so it leaves out any part from a piezoelectric strain.", "The values leave out spin–orbit coupling.", "The remaining notes are on the crystal's structure and ground state.", "The gap of an oxide of Zn, Cd, In or tetravalent Sn in r²SCAN is often half the real one."], "caution": "The crystal's structure or ground state is in some doubt; see the notes after the results.", "values": {"static_permittivity": 10.8, "electronic_permittivity": 4.0, "ionic_permittivity": 6.82, "refractive_index": 2.0, "principal_refractive_indices": [1.895, 2.052, 2.052], "birefringence": 0.157, "reflectance_below_the_gap": 0.111, "electronic_polarisability_Å3_per_formula_unit": 18.8, "static_permittivity_tensor": [[10.5, 0, 0], [0, 10.5, 0], [0, 0, 11.4]], "electronic_permittivity_tensor": [[4.21, 0, 0], [0, 4.21, 0], [0, 0, 3.59]], "born_charges_e": [{"site": "Zn1", "mean": 2.34, "tensor": [[2.32, 0, 0], [0, 2.32, 0], [0, 0, 2.37]]}, {"site": "Zn2", "mean": 2.49, "tensor": [[2.34, 0, 0], [0, 2.34, 0], [0, 0, 2.78]]}, {"site": "Sn", "mean": 3.8, "tensor": [[4.42, -0.22, -0.21], [-0.22, 4.17, 0.12], [-0.31, 0.18, 2.82]]}, {"site": "O1", "mean": -1.91, "tensor": [[-2.2, 0, 0], [0, -2.2, 0], [0, 0, -1.32]]}, {"site": "O2", "mean": -2.23, "tensor": [[-2.21, 0, 0], [0, -2.21, 0], [0, 0, -2.28]]}, {"site": "O3", "mean": -1.96, "tensor": [[-2.12, -0.07, -0.41], [-0.07, -2.21, 0.24], [-0.34, 0.2, -1.55]]}, {"site": "O4", "mean": -2.07, "tensor": [[-2.23, 0.03, 0.12], [0.03, -2.2, -0.07], [0.12, -0.07, -1.79]]}], "infrared_active_frequencies_cm-1": [112, 147, 151, 156, 159, 260, 271, 294, 333, 357, 397, 427, 443, 469, 490, 512, 540, 564, 615, 623, 644], "permittivity_that_each_adds": [0.01, 0.06, 0.41, 0.08, 1.38, 0.47, 0.01, 0.08, 1.18, 0.14, 0.69, 0.39, 1.38, 0.01, 0.14, 0.15, 0.02, 0.17, 0.0, 0.01, 0.04], "other_optical_frequencies_cm-1": [56, 110, 111, 114, 116, 139, 149, 154, 197, 244, 283, 287, 342, 363, 392, 412, 413, 454, 457, 470, 511, 521, 521, 537, 561, 564, 613, 619, 671], "highest_polar_longitudinal_frequency_cm-1": 670}, "structure": {"cell": {"a": 6.249, "c": 9.31}, "sites": [["Zn", "2b", "1/3", "2/3", 0], ["Zn", "2b", "1/3", "2/3", 0.3648], ["Sn", "6c", 0.1641, 0.8359, 0.6609], ["O", "2a", 0, 0, 0.0473], ["O", "2b", "1/3", "2/3", 0.7789], ["O", "6c", 0.1661, 0.8339, 0.267], ["O", "6c", 0.484, 0.516, 0.5357]], "relaxed_in": "r²SCAN", "starting_structure": "a calculated one from the Materials Project"}, "ground_state": {"method": "r²SCAN", "program": "dft", "energy_above_hull_meV_per_atom": 84, "magnetic_order": "none"}, "notes_on_the_results": {"notes": ["Of the 6.82 that the ions add to the mean permittivity, 1.38 comes from the vibration at 159 cm⁻¹ (kinetic energy 81% Zn and 14% O), 1.38 from that at 443 cm⁻¹ (89% O and 11% Sn) and 1.18 from that at 333 cm⁻¹ (84% O). The lowest vibration that adds 0.1 or more is at 151 cm⁻¹ (86% Zn), and adds 0.41. The polar vibrations' mean frequency, weighted by what each adds and taken over inverse squares, is 246 cm⁻¹.", "The lowest optical vibration's kinetic energy is 64% Sn, 18% O and 17% Zn, and the highest one's 93% O.", "The remaining notes are on the crystal's structure and ground state.", "Learned potentials relaxed some other structures of this formula and put them higher, and DFT didn't calculate them, so one may still be lower."]}, "run_times": {"this_property": ["r²SCAN DFPT Γ-point phonons, permittivity and Born charges with their ground state (26 atoms, 75 k-points, further k-points of its own for the field's response): 84 s on 16 vCPUs (AMD EPYC)."]}}